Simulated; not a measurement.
{"formula": "Na3CeI4Br2", "space_group": "C2", "property": "magnetic ground state among collinear orders", "method": {"name": "r²SCAN+U (U = 1 eV on Ce)", "program": "dft", "known_error": "On oxides and halides of Ce and uranium we have tested it on only two measured magnets, which are too few to give its error."}, "notes": ["The moments are spins alone, and a site's is that within a sphere whose radius is about 0.4 of its atom's shortest bond.", "The values with spin–orbit coupling rest on a further run, with no atom moved and the spins started along c. All the others leave it out. A small change in Ce's spin doesn't show that the coupling matters little.", "The electrons with a U may settle in several states, and this is the lowest that a search found in this cell. The moment on Ce is the spin alone, without the orbital moment, which opposes the spin and is usually larger.", "In our tests on UO₂, CeO₂ and CeF₃, the gap in r²SCAN+U was about 1 to 3 eV too narrow (against the measured gaps in Chen and Kaltsoyannis, J. Phys. Chem. C 126, 11426, 2022; Lukens et al., Chemical Science, 2023; and Itoh et al., Journal of Luminescence, 2009)."], "caution": "Some of these results are doubtful; see the notes after them.", "structure": {"cell": {"a": 7.823, "b": 13.281, "c": 7.824, "beta": 111.05}, "sites": [["Na", "2a", 0, 0, 0], ["Na", "2a", 0, 0.3378, 0], ["Na", "2b", 0, 0.8568, 0.5], ["Ce", "2a", 0, 0.6583, 0], ["I", "4c", 0.2391, 0.6697, 0.7504], ["I", "4c", 0.248, 0.8285, 0.2542], ["Br", "4c", 0.2465, 0.4995, 0.213]], "relaxed_in": "r²SCAN+U (U = 1 eV on Ce)", "starting_structure": "a calculated one, made by putting other elements into a structure from the Materials Project or the Crystallography Open Database and relaxing it with the learned potential PET-OMat"}, "values": {"magnetic_order": "ferromagnetic", "kind_of_order_is_decided_in_this_method": false, "net_moment_μB_per_formula_unit": 1.0, "magnetisation_T": 0.031, "site_moments_μB": {"Ce": 1.02}, "with_spin_orbit": {"sizes_of_spin_moments_μB": {"Ce": 1.01}, "net_spin_moment_μB_per_formula_unit": 0.99}, "without_it_on_the_same_k_points": {"sizes_of_spin_moments_μB": {"Ce": 1.02}, "net_spin_moment_μB_per_formula_unit": 1.0}}, "ground_state": {"method": "r²SCAN+U", "program": "dft", "energy_above_hull_meV_per_atom": 16}, "notes_on_the_results": {"notes": ["The magnetic order is undecided, since the lowest states are too close to rank with confidence. One of them has opposed spins and no net moment, and the values are for another. The spins lie 7.7 Å or more apart and hardly couple, so they would be paramagnetic at all but the lowest temperatures.", "This is the lowest state found from seven collinear starts. With the full k-points, and relaxed only where that promised a gain, the best other state, in which the share of Ce–Ce pairs that are opposed is half at 7.71 Å and none at 7.82 Å, lies within 0.1 meV per Ce of it."]}}